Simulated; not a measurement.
{"formula": "Y3RhSn3Ge2", "space_group": "P-62m", "property": "electric field gradients and quadrupole couplings", "method": {"name": "r²SCAN", "program": "dft", "known_error": "In our tests on 74 crystals, 83 quadrupole couplings of various elements lay typically 10% from the measured ones, and within 25% four times in five, though small ones can be far off."}, "notes": ["The gradients are for atoms at rest. Vzz is the tensor's principal value of largest size. A coupling is the size of eQVzz/h, for the isotope's tabulated quadrupole moment Q (Stone, IAEA, INDC(NDS)-0833, 2021).", "Spin–orbit coupling is left out, which can move the gradients at and beside Sn. In our tests it moved some heavy elements' by next to nothing, and Bi's in Bi₂Se₃ by over half."], "caution": "Some of these results are doubtful; see the notes after them.", "values": {"sites": {"Y": {"Vzz_1e21_V_per_m2": -1.52, "asymmetry": 0.28}, "Rh": {"Vzz_1e21_V_per_m2": 0.82, "asymmetry": 0.0}, "Sn": {"Vzz_1e21_V_per_m2": -15.4, "asymmetry": 0.01}, "Ge": {"Vzz_1e21_V_per_m2": -13.2, "asymmetry": 0.0, "Vzz_axis": "along c", "isotope": "73Ge", "quadrupole_coupling_size_MHz": 62.4, "highest_NQR_line_MHz": 10.4}}}, "structure": {"cell": {"a": 7.472, "c": 4.205}, "sites": [["Y", "3f", 0.4059, 0, 0], ["Rh", "1a", 0, 0, 0], ["Sn", "3g", 0.7578, 0, 0.5], ["Ge", "2d", "1/3", "2/3", 0.5]], "relaxed_in": "r²SCAN", "starting_structure": "a calculated one from the Alexandria database"}, "ground_state": {"method": "r²SCAN", "program": "dft", "energy_above_hull_meV_per_atom": 78, "magnetic_order": "none"}, "notes_on_the_results": {"notes": ["By Löwdin's projections, Ge's p orbital along the axis of Vzz holds 1.20 electrons, and the two across it 0.92 each on average. These counts move charge from anions to cations, so they compare only between sites with like neighbours, and to about 0.03 electron. In our tests such counts followed large changes of a gradient, but not always those of about 10%.", "At Y, Rh and Sn, a coarser mesh of k-points may change the gradient by up to a quarter, or by 0.04 × 10²¹ V/m² where it is small."]}, "run_times": {"this_property": ["r²SCAN single point with electric field gradients (9 atoms, 2,420 k-points): 25 s on 16 vCPUs (AMD EPYC).", "r²SCAN single point with electric field gradients (9 atoms, 1,215 k-points): 40 s on 4 vCPUs (AMD EPYC).", "r²SCAN single point (9 atoms, 588 k-points): 36 s on 4 vCPUs (AMD EPYC).", "Together these used 12 vCPU-minutes."]}}